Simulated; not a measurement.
{"formula": "Cs3Y2(NH2)9", "space_group": "R-3c", "property": "electric field gradients and quadrupole couplings", "method": {"name": "r²SCAN", "program": "dft", "known_error": "In our tests on 74 crystals, 83 quadrupole couplings of various elements lay typically 10% from the measured ones, and within 25% four times in five, though small ones can be far off."}, "notes": ["The gradients are for atoms at rest. Vzz is the tensor's principal value of largest size. A coupling is the size of eQVzz/h, for the isotope's tabulated quadrupole moment Q (Stone, IAEA, INDC(NDS)-0833, 2021). A site's number counts its element's sites in the structure's order.", "Our tests had no ²H, and no ¹⁴N in a molecule. Where water or a CH₃, NH₃ or NH₄ group turns, a measured coupling is an average, and can be far smaller.", "The remaining notes are on the crystal's structure and ground state.", "The gap in r²SCAN is typically 20 to 30% too narrow, by our tests."], "caution": "Some of these results are doubtful; see the notes after them.", "structure": {"cell": {"a": 12.232, "c": 18.064}, "sites": [["Cs", "18e", 0.3586, 0, 0.25], ["Y", "12c", 0, 0, 0.1537], ["N", "18e", 0.8564, 0, 0.25], ["N", "36f", 0.0068, 0.163, 0.4152], ["H", "36f", -0.0051, 0.2388, 0.4088], ["H", "36f", 0.0495, 0.1748, 0.4653], ["H", "36f", 0.0732, 0.2319, 0.7604]], "relaxed_in": "r²SCAN", "starting_structure": "a calculated one from the Materials Project"}, "values": {"sites": {"Cs": {"Vzz_1e21_V_per_m2": -8.33, "asymmetry": 0.87, "isotope": "133Cs", "quadrupole_coupling_size_MHz": 0.691, "highest_NQR_line_MHz": 0.136}, "Y": {"Vzz_1e21_V_per_m2": 1.16, "asymmetry": 0.0}, "N1": {"Vzz_1e21_V_per_m2": -7.22, "asymmetry": 0.81, "Vzz_axis": "at 89° to the line to its nearest atom, an H", "isotope": "14N", "quadrupole_coupling_size_MHz": 3.57, "highest_NQR_line_MHz": 3.4}, "N2": {"Vzz_1e21_V_per_m2": -6.67, "asymmetry": 0.96, "Vzz_axis": "at 89° to the line to its nearest atom, an H", "isotope": "14N", "quadrupole_coupling_size_MHz": 3.3, "highest_NQR_line_MHz": 3.26}, "H1": {"Vzz_1e21_V_per_m2": 4.04, "asymmetry": 0.12, "isotope": "2H", "quadrupole_coupling_size_MHz": 0.279, "highest_NQR_line_MHz": 0.218}, "H2": {"Vzz_1e21_V_per_m2": 3.7, "asymmetry": 0.13, "isotope": "2H", "quadrupole_coupling_size_MHz": 0.256, "highest_NQR_line_MHz": 0.2}, "H3": {"Vzz_1e21_V_per_m2": 3.86, "asymmetry": 0.13, "isotope": "2H", "quadrupole_coupling_size_MHz": 0.267, "highest_NQR_line_MHz": 0.209}}}, "ground_state": {"method": "r²SCAN", "program": "dft", "energy_above_hull_meV_per_atom": 0, "magnetic_order": "none"}, "notes_on_the_results": {"notes": ["By Löwdin's projections, N1's p orbital along the axis of Vzz holds 1.73 electrons, and the two across it 1.35 each on average; N2's p orbital along the axis of Vzz holds 1.71 electrons, and the two across it 1.36 each on average. These counts move charge from anions to cations, so they compare only between sites with like neighbours, and to about 0.03 electron. In our tests such counts followed large changes of a gradient, but not always those of about 10%.", "Where the asymmetry is near 1, Vzz's sign and axis say little."]}, "run_times": {"this_property": ["r²SCAN single point with electric field gradients (64 atoms, 50 k-points): 13 s on 16 vCPUs (AMD EPYC).", "r²SCAN single point (64 atoms, 50 k-points): 24 s on 16 vCPUs (AMD EPYC).", "Together these used 9.9 vCPU-minutes."]}}